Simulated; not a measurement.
{"material": "amorphous SiO₂/largely crystalline HfO₂ with an oxide layer of 50% La and 50% Na", "family": "dipole layers between amorphous silica and largely crystalline hafnia", "design": {"dopant": "Na", "codopant": "La", "share": 50}, "added_cations_1e14_per_cm2": {"La": 3.63, "Na": 3.63}, "method": "Learned potentials made this structure. NEP89 quenched the two films, and PET-MAD relaxed them, and then, with every mass set to 25 u, melted the middle of the stack at 5000 K, held it at 3200 K for 4.5 ps, cooled it to 1400 K in 9 ps and then to 100 K, and relaxed it. r²SCAN at 500 eV (PAW, Γ point, dipole correction) then relaxed it for up to 12 steps, towards 0.12 eV/Å. Atoms tagged 0 stayed where the potentials put them, and those tagged 2 moved as one body. The undoped stacks' and crystalline oxides' values were calculated beforehand in the DFT code, with the same PAW files. A threshold shift is the vacuum step of a blank, which is the same stack with a layer of HfO₂, less this stack's.", "check_against_measurements": "This method missed its check: for six elements, differences between mean shifts were 0.32 V off, where 0.25 was allowed and predicting no change gives 0.44. That supports a large change's direction, and not its size. The other quantities are unchecked. No measured shift was compared for Na.", "limits": "There is no silicon channel, gate metal or fixed charge, and the layer was put at the interface by hand. The potentials have no explicit long-range electrostatics. PET-MAD's energies favour large dipoles more than r²SCAN's do, so it probably exaggerates differences between layers. The slab's free faces can set its gap. The melt's height is fixed by an assumed volume for each oxide, which the added thickness mostly repeats.", "note": "This is one small glass. Its step scatters from glass to glass by 0.6 to 1.2 V, depending on the layer, so only the mean of many is a prediction. A state's shares are as the DFT code divides it among the atoms, and another division would give other shares.", "zero_of_the_shifts": "The blank only adds HfO₂ to HfO₂, which should shift nothing, yet its vacuum step lies 0.26 ± 0.05 V from that of the stack with no layer, for an unknown cause. So the zero of these shifts is unsure by about that much, and those from the blank were mostly more negative than the measured ones.", "threshold_shift_of_all_cells_V": {"mean": -1.167, "standard_error": 0.083, "cells": 125, "mean_from_the_stack_with_no_layer": -0.897}, "r2SCAN": {"vacuum_step_hafnia_less_silica_eV": -0.543, "slab_gap_eV": 3.839, "highest_filled_state_shares": {"O": 0.91, "Si": 0.01, "Hf": 0.0, "Na": 0.0, "La": 0.08}, "lowest_empty_state_shares": {"O": 0.39, "Si": 0.0, "Hf": 0.6, "Na": 0.0, "La": 0.0}, "threshold_shift_V": -0.874, "largest_force_left_eV_per_angstrom": 0.063, "dopants": {"La": {"effective_coordination_number": 5.14, "oxygen_bond_angstrom": 2.387, "share_of_its_oxygens_on_Si": 0.67, "share_of_its_oxygens_on_Hf": 0.39}, "Na": {"effective_coordination_number": 3.61, "oxygen_bond_angstrom": 2.276, "share_of_its_oxygens_on_Si": 0.69, "share_of_its_oxygens_on_Hf": 0.54}}, "Si_O_Si_bridges": 41, "oxygens_on_one_Si": 14, "O_O_bonds": 0}, "structure_from_the_learned_potentials": {"cell_angstrom": [10.5, 10.5, 29.0], "elements": "O O O O O O Si O O O O O Si Si O O Si O O Si O O Si Si O O O Si O Si Si O O O O O Si O O O Si O O Si Si Si O Si Si Si Si Si O O Si Si O O O O O Si O O Si O O O O O O O Hf O Hf Hf O Hf Hf Hf O Hf O O O O O O O Hf Hf O Hf Hf O O O O Hf O O O Hf O O O O Hf O O O O O Hf O O O Hf Hf Hf O Hf O O O Hf Hf O O O O O O O O O O Hf Hf O O O Hf O Na O La O Na La La O Na O La O O O O Na", "tags": "1101110100001111010000111111010101100110101000101111100111111001100000012111212122221221212121112122112121121112211121111222212211221222212111221111111111111111", "positions_angstrom": [[8.841, 10.088, 16.313], [4.953, 1.955, 13.364], [5.738, 10.232, 6.377], [4.256, 7.58, 17.761], [2.261, 5.399, 13.586], [4.408, 1.443, 10.76], [6.43, 6.566, 7.605], [7.914, 5.68, 11.665], [1.25, 0.537, 7.49], [0.655, 1.933, 5.37], [3.642, 8.702, 6.815], [6.142, 5.999, 9.127], [6.369, 5.237, 12.179], [5.31, 7.098, 10.078], [10.072, 1.332, 9.146], [7.792, 6.138, 16.228], [0.728, 7.141, 8.006], [2.199, 1.79, 9.576], [9.621, 7.134, 5.46], [8.644, 1.46, 8.345], [10.139, 5.967, 7.764], [3.02, 0.403, 5.697], [2.854, 4.92, 15.077], [9.624, 9.578, 12.153], [9.565, 10.087, 13.739], [8.801, 0.136, 11.248], [8.918, 6.359, 13.994], [1.456, 6.648, 12.906], [0.461, 9.756, 5.265], [3.306, 7.554, 16.411], [0.999, 1.764, 8.527], [5.308, 6.312, 11.55], [2.16, 6.698, 7.354], [1.038, 7.65, 9.531], [6.761, 1.37, 11.667], [4.944, 6.432, 6.891], [1.363, 0.512, 5.874], [7.837, 2.238, 9.505], [8.846, 8.142, 12.028], [7.773, 0.113, 8.118], [3.402, 0.666, 9.729], [8.379, 9.39, 5.948], [6.527, 5.276, 13.825], [7.14, 9.61, 7.005], [4.124, 10.233, 6.755], [3.674, 7.267, 7.526], [3.957, 9.795, 13.045], [10.28, 2.947, 6.355], [9.086, 6.585, 12.422], [7.922, 5.387, 14.827], [1.738, 8.56, 10.727], [8.243, 1.688, 11.045], [7.681, 1.284, 14.652], [0.056, 8.493, 7.411], [9.87, 8.713, 5.958], [5.386, 2.226, 11.864], [0.608, 9.408, 11.559], [2.329, 7.434, 11.747], [5.842, 3.789, 11.643], [0.091, 6.076, 12.037], [1.335, 0.579, 16.126], [9.252, 5.818, 6.408], [8.962, 2.128, 6.893], [5.936, 8.513, 10.374], [8.196, 10.292, 14.801], [9.746, 4.379, 5.764], [3.961, 7.389, 9.121], [6.796, 8.162, 7.669], [7.65, 5.815, 6.813], [4.055, 0.388, 8.248], [0.745, 3.134, 7.67], [2.774, 9.737, 10.228], [5.018, 6.728, 22.205], [8.388, 4.27, 19.778], [4.95, 0.513, 18.314], [8.349, 5.704, 18.227], [5.018, 2.844, 23.679], [6.775, 8.464, 19.647], [3.268, 4.14, 23.309], [1.529, 0.798, 18.098], [1.518, 2.844, 23.681], [6.769, 9.391, 23.306], [10.268, 0.361, 21.92], [6.768, 2.89, 21.724], [10.119, 1.775, 18.026], [5.02, 8.096, 23.676], [5.018, 0.036, 23.731], [6.657, 9.794, 18.051], [3.266, 2.889, 21.724], [1.219, 5.531, 17.91], [3.268, 9.39, 23.306], [8.554, 9.498, 19.687], [6.766, 4.14, 23.308], [10.116, 3.115, 19.585], [6.734, 7.01, 18.297], [3.23, 4.994, 18.258], [3.268, 0.362, 21.917], [5.078, 1.714, 20.001], [8.516, 6.726, 22.206], [10.272, 8.141, 21.72], [3.057, 9.97, 18.487], [8.481, 1.699, 20.048], [10.268, 9.388, 23.307], [1.448, 1.77, 20.035], [3.269, 5.613, 21.919], [10.024, 6.962, 17.976], [4.944, 0.857, 16.321], [1.518, 6.726, 22.204], [8.356, 3.872, 15.056], [1.318, 4.309, 19.647], [9.989, 4.428, 17.883], [8.518, 8.095, 23.677], [8.518, 0.037, 23.735], [6.73, 3.066, 19.579], [5.014, 4.244, 19.919], [1.847, 7.302, 17.083], [10.269, 2.888, 21.726], [8.453, 0.435, 18.246], [10.19, 8.179, 19.591], [3.149, 3.313, 19.627], [0.296, 9.675, 18.403], [5.019, 1.477, 22.206], [3.269, 8.139, 21.722], [1.518, 5.286, 23.732], [5.018, 5.286, 23.733], [5.095, 5.691, 18.493], [1.518, 1.476, 22.208], [8.519, 2.846, 23.681], [3.778, 6.209, 15.621], [3.231, 2.055, 18.1], [8.514, 5.286, 23.735], [6.767, 5.612, 21.919], [1.574, 7.301, 19.938], [6.772, 8.141, 21.721], [1.518, 8.095, 23.675], [6.77, 0.364, 21.918], [1.519, 0.036, 23.734], [3.428, 8.322, 19.592], [10.267, 4.14, 23.31], [5.037, 9.502, 19.925], [4.937, 6.938, 20.115], [8.53, 6.952, 20.065], [8.52, 1.478, 22.209], [10.266, 5.612, 21.921], [6.595, 8.166, 16.306], [3.777, 3.627, 15.099], [0.462, 8.836, 15.861], [9.141, 2.791, 11.685], [9.41, 4.452, 10.277], [3.321, 0.596, 14.656], [5.914, 9.537, 12.394], [6.574, 4.419, 17.906], [9.344, 2.431, 13.725], [0.916, 7.674, 13.998], [6.046, 2.755, 15.501], [3.187, 8.905, 15.623], [6.895, 1.794, 17.978], [1.536, 4.739, 16.07], [7.155, 9.155, 14.405], [10.296, 3.148, 16.153]]}, "structure_after_r2SCAN": {"cell_angstrom": [10.5, 10.5, 29.0], "elements": "O O O O O O Si O O O O O Si Si O O Si O O Si O O Si Si O O O Si O Si Si O O O O O Si O O O Si O O Si Si Si O Si Si Si Si Si O O Si Si O O O O O Si O O Si O O O O O O O Hf O Hf Hf O Hf Hf Hf O Hf O O O O O O O Hf Hf O Hf Hf O O O O Hf O O O Hf O O O O Hf O O O O O Hf O O O Hf Hf Hf O Hf O O O Hf Hf O O O O O O O O O O Hf Hf O O O Hf O Na O La O Na La La O Na O La O O O O Na", "tags": "1101110100001111010000111111010101100110101000101111100111111001100000012111212122221221212121112122112121121112211121111222212211221222212111221111111111111111", "positions_angstrom": [[8.334, 9.986, 16.21], [4.648, 2.008, 13.265], [5.738, 10.232, 6.377], [3.726, 7.666, 17.605], [1.914, 5.348, 13.49], [4.382, 1.316, 10.719], [6.43, 6.566, 7.605], [7.69, 5.593, 11.574], [1.25, 0.537, 7.49], [0.655, 1.933, 5.37], [3.642, 8.702, 6.815], [6.142, 5.999, 9.127], [6.138, 5.204, 12.064], [5.292, 7.106, 10.053], [10.07, 1.335, 9.142], [7.302, 6.125, 16.062], [0.728, 7.141, 8.006], [2.191, 1.794, 9.574], [9.621, 7.134, 5.46], [8.644, 1.46, 8.345], [10.139, 5.967, 7.764], [3.02, 0.403, 5.697], [2.416, 4.911, 15.013], [9.345, 9.516, 12.065], [9.156, 10.048, 13.646], [8.563, 0.061, 11.112], [8.641, 6.214, 13.906], [1.14, 6.619, 12.832], [0.461, 9.756, 5.265], [2.771, 7.602, 16.272], [0.999, 1.764, 8.527], [5.104, 6.31, 11.48], [2.16, 6.698, 7.354], [0.972, 7.635, 9.531], [6.658, 1.465, 11.723], [4.944, 6.432, 6.891], [1.363, 0.512, 5.874], [7.802, 2.235, 9.488], [8.615, 8.067, 11.946], [7.773, 0.113, 8.118], [3.332, 0.613, 9.7], [8.379, 9.39, 5.948], [6.209, 5.208, 13.699], [7.14, 9.61, 7.005], [4.124, 10.233, 6.755], [3.674, 7.267, 7.526], [3.546, 9.865, 12.943], [10.28, 2.947, 6.355], [8.834, 6.514, 12.347], [7.561, 5.315, 14.717], [1.561, 8.58, 10.747], [8.127, 1.654, 11.028], [7.157, 1.151, 14.566], [0.056, 8.493, 7.411], [9.87, 8.713, 5.958], [5.23, 2.243, 11.814], [0.367, 9.415, 11.51], [2.099, 7.445, 11.779], [5.593, 3.791, 11.471], [-0.167, 6.02, 11.909], [0.784, 0.67, 15.951], [9.252, 5.818, 6.408], [8.962, 2.128, 6.893], [5.91, 8.512, 10.39], [7.746, 10.188, 14.69], [9.746, 4.379, 5.764], [3.961, 7.389, 9.121], [6.796, 8.162, 7.669], [7.65, 5.815, 6.813], [4.055, 0.388, 8.248], [0.745, 3.134, 7.67], [2.619, 9.723, 10.19], [4.389, 6.764, 22.021], [7.784, 4.286, 19.592], [4.337, 0.514, 18.164], [7.786, 5.718, 18.056], [4.388, 2.88, 23.494], [6.157, 8.468, 19.456], [2.638, 4.176, 23.124], [0.935, 0.839, 17.936], [0.889, 2.88, 23.497], [6.14, 9.427, 23.122], [9.639, 0.397, 21.736], [6.138, 2.926, 21.54], [9.512, 1.787, 17.85], [4.391, 8.132, 23.492], [4.388, 0.072, 23.546], [6.06, 9.806, 17.883], [2.637, 2.925, 21.54], [0.644, 5.57, 17.783], [2.639, 9.426, 23.122], [7.946, 9.504, 19.513], [6.136, 4.176, 23.124], [9.518, 3.132, 19.405], [6.154, 7.006, 18.109], [2.638, 5.041, 18.13], [2.639, 0.398, 21.733], [4.462, 1.751, 19.823], [7.887, 6.762, 22.022], [9.642, 8.177, 21.536], [2.443, 9.997, 18.325], [7.867, 1.716, 19.871], [9.639, 9.424, 23.123], [0.824, 1.797, 19.858], [2.64, 5.649, 21.735], [9.45, 6.995, 17.801], [4.371, 0.861, 16.18], [0.888, 6.762, 22.02], [7.947, 3.798, 15.015], [0.721, 4.329, 19.498], [9.43, 4.448, 17.716], [7.889, 8.131, 23.493], [7.888, 0.073, 23.551], [6.128, 3.087, 19.397], [4.437, 4.284, 19.741], [1.327, 7.324, 16.967], [9.64, 2.924, 21.542], [7.864, 0.436, 18.09], [9.586, 8.204, 19.413], [2.565, 3.354, 19.459], [-0.267, 9.706, 18.268], [4.39, 1.513, 22.022], [2.64, 8.175, 21.538], [0.888, 5.322, 23.548], [4.388, 5.322, 23.549], [4.51, 5.712, 18.3], [0.889, 1.512, 22.024], [7.89, 2.881, 23.497], [3.303, 6.237, 15.544], [2.63, 2.092, 17.942], [7.885, 5.322, 23.55], [6.137, 5.648, 21.735], [0.961, 7.295, 19.764], [6.142, 8.177, 21.537], [0.888, 8.13, 23.491], [6.141, 0.4, 21.734], [0.89, 0.071, 23.55], [2.814, 8.341, 19.411], [9.638, 4.176, 23.126], [4.422, 9.522, 19.748], [4.332, 6.968, 19.929], [7.922, 6.974, 19.882], [7.891, 1.513, 22.025], [9.636, 5.648, 21.736], [6.041, 8.123, 16.127], [3.345, 3.625, 15.071], [-0.004, 8.866, 15.72], [9.118, 2.648, 11.718], [9.47, 4.362, 10.409], [2.826, 0.69, 14.505], [5.535, 9.643, 12.326], [5.974, 4.419, 17.703], [8.876, 2.251, 13.766], [0.491, 7.612, 13.889], [5.624, 2.755, 15.466], [2.586, 8.945, 15.475], [6.311, 1.802, 17.806], [1.06, 4.768, 15.95], [6.766, 9.014, 14.242], [9.917, 3.144, 16.017]]}, "run_times": ["melt and quench of 2 cells with the learned potential PET-MAD, 64 runs (160 atoms): 2,275 to 6,032 s each on 4 vCPUs (AMD EPYC, Intel Xeon).", "r²SCAN relaxation, 125 runs (160 atoms): 146 to 963 s each on 16 vCPUs (AMD EPYC, Intel Xeon).", "HSE06 single point, 4 runs (160 atoms): 442 to 851 s each on 16 vCPUs (AMD EPYC, Intel Xeon)."]}